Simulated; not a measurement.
{"formula": "SrMg4Zn", "space_group": "Pmma", "property": "Bader charges", "method": {"name": "r²SCAN, with Bader's analysis of the density", "program": "our DFT code", "known_error": "In our tests on over 100 crystals, our DFT code's and VASP's mean charges of an element differed by 0.01 e in the median, and by about 0.3 e at most, in perchlorates, where our DFT code's match a calculation with all the electrons."}, "notes": ["Sites are numbered by element in the order of the structure's list, and are given only where an element's atoms differ by 0.05 e or more.", "A Bader charge is not an oxidation state: in a salt it's usually smaller, and in an alloy it also counts how the atoms share the space.", "Our own script averages the atoms' charges, and gives any maximum of the density on a bond between two like atoms of a non-metal or metalloid to those atoms.", "Electrons between the atoms, as in an electride, count as an atom's unless the density has a maximum there."], "values": {"mean_charges_e": {"Sr": 1.24, "Mg": 0.6, "Zn": -3.65}, "charges_of_unlike_sites_e": {"Mg1": 1.04, "Mg2": 0.38, "Mg3": 0.5}, "mean_basin_volumes_Å3": {"Sr": 23.4, "Mg": 19.0, "Zn": 53.6}}, "structure": {"cell": {"a": 8.568, "b": 4.479, "c": 7.977}, "sites": [["Sr", "2e", 0.25, 0, 0.3949], ["Mg", "2a", 0, 0, 0], ["Mg", "2f", 0.25, 0.5, 0.0422], ["Mg", "4j", 0.0643, 0.5, 0.706], ["Zn", "2e", 0.25, 0, 0.7969]], "relaxed_in": "r²SCAN", "starting_structure": "a calculated one from the Alexandria database"}, "ground_state": {"method": "r²SCAN", "program": "our DFT code", "energy_above_hull_meV_per_atom": 9, "magnetic_order": "none"}, "run_times": {"this_property": ["Our DFT code, r²SCAN single point with Bader charges (12 atoms, 300 k-points): 12 s on 16 vCPUs (AMD EPYC)."]}}